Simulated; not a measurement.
{"step": "Zr(C2H5)Cp2Cl* → Zr(C2H4)Cp2Cl* + H*", "abbreviations": {"Cp": "cyclopentadienyl, C5H5"}, "face": "D0₂₃-ZrAl₃(110)", "about": "Part of a network of reactions for the thermal atomic layer deposition of ZrAl3 on itself. The slab was cut from the crystal at rev-vdW-DF2's lattice (a = 4.007, c = 17.296 Å), and is 8.6 Å thick, with its lowest 57% of atoms held and Al outermost. In rev-vdW-DF2 it had the lowest surface energy of 26 endings of 5 low-index faces that aren't polar, each in its smallest cell, at chemical potentials midway between those of the film's equilibria with its two neighbouring solids. In rev-vdW-DF2's tests of this slab with Cl, CO and an adatom, a finer k-mesh than the energies' moved an energy of adsorption by up to 0.03 eV (1.9%), a wider cell (where the site was the same) by 0.01 eV (0.7%), and more held layers by 0.05 eV (3.6%), where the percentages are of those energies' mean size. The film is taken to be this form of the crystal, though it may grow in another, or be amorphous.", "method": "Plane-wave PAW DFT in our DFT code. rev-vdW-DF2 made the structures and vibrations, from starts that learned potentials proposed, and r²SCAN+rVV10, optB88-vdW and RPBE are single points on those structures. optB88-vdW is close kin to rev-vdW-DF2, so their agreement shows little, and RPBE has no dispersion, so it binds large fragments too weakly. A star marks what is adsorbed. Each fragment is alone in its cell on a clean face, where a film that grows is crowded and rough. Energies are electronic, with no zero-point energy unless they say so. The slab is Al110Zr30, with its lowest 80 atoms held, in a cell of 2.45 nm² by 30 Å, with a dipole correction. Its k-mesh is 2×2 shifted for structures and 2×2 shifted for energies, which are extrapolated from a Gaussian smearing of 0.2 eV. Each energy had a search for lower electronic states. rev-vdW-DF2's also tested for a magnet, and the other methods have spin only where it found one. Wavenumbers are with the slab held still, so by the reduced mass the stretch of a bond to one of its atoms is too low, by up to about half where that atom is much the lighter. Reactants and products are each at their lowest found, and apart, from runs that aren't among those timed here. Atoms count as bonded within 1.22 times the sum of their covalent radii plus 0.1 Å, and hollows of different stacking aren't told apart.", "search": "The learned potential PET-MAD began 18 scans and 40 guesses with the bonds half made, and refined the lowest, which it also tried at 24 other places. Another learned potential climbed from 32 copies of the lowest tops. DFT tried 4 of the lowest paths, and a lower one may exist. Moves between sites and conformers are taken to be faster than the step. One calculator jumped between all these structures, which is the likely cause of any warning on its trajectory's energy.", "known_errors": ["Against 15 barriers of small molecules on Ru, Rh, Ir and NiAl, derived from measurements (three are those of functionals that match molecular beams, one of them RPBE), the mean absolute error was 0.41 eV (46% of the mean size) in rev-vdW-DF2, 0.50 (55%) in r²SCAN+rVV10, 0.35 (39%) in optB88-vdW and 0.16 (18%) in RPBE. On average rev-vdW-DF2 put the 7 from the gas 0.56 eV (77%) too low, the 5 splittings on the surface 0.29 eV (31%) too low and the 3 recombinations 0.28 eV (22%) too high. In rev-vdW-DF2, 29 differences between them of over 0.2 eV (0.87 on average) were 58% off, and 86% had the right sign. So rev-vdW-DF2 missed our pass mark (0.2 eV and 25%, with differences under 50% off and 85% right in sign). RPBE met it. Trends between faces are barely tested. No measured case had a halogen, a precursor or a large ligand, or was on Mo or a silicide.", "In all 26 whole reactions that were checked against tabulated enthalpies (of metal halides, carbonyls and RuO₄), all four methods put the way from the gaseous precursor to the film too far uphill, by a mean 1.6 to 1.9 eV a molecule (47% to 57% of the mean size). Their spread doesn't show this error, and how it's shared among the steps is unknown.", "A random 162 steps were searched again on PET-MAD alone, about three times as hard and from another seed. In rev-vdW-DF2 its top was over 0.1 eV lower (about 14% of a typical barrier) in 24, and that much higher in 11. Only 10 of the lower ones were converged saddles that lead to the products, and those were at most 0.5 eV lower.", "As a test of the program alone, VASP made r²SCAN+rVV10 single points on the same structures for 1099 steps of smaller fragments without spin. Its barriers differed from our DFT code's by a mean 0.004 eV (0.6% of their mean size), and by at most 0.03."], "outcome": "The top is a saddle that was converged on DFT's forces, with a negative curvature along its mode. DFT relaxations from its two sides gave the structures before and after it. Those could stop at 0.05 eV/Å, so either may be a shelf and no true minimum.", "top_above_the_reactants_eV": {"rev-vdW-DF2": 0.95, "r²SCAN+rVV10": 1.04, "optB88-vdW": 0.99, "RPBE": 1.18, "range": "0.23 eV, 22% of their mean size (0.09 eV without RPBE)"}, "reaction_energy_eV": {"rev-vdW-DF2": -0.12, "r²SCAN+rVV10": -0.11, "optB88-vdW": -0.11, "RPBE": 0.24, "range": "0.36 eV, 248% of their mean size (0.01 eV without RPBE)", "signs": "differ, but only by RPBE's"}, "rates": {"about": "By transition-state theory, at kT/h over the highest in free energy of the top and the two sides, with no tunnelling, diffusion or count of equivalent paths. Where two fragments meet, a constant is per site, and is to be multiplied by both coverages. The adsorbate's atoms vibrate harmonically on a rigid slab, with imaginary modes and those under 50 cm⁻¹ raised to that, which understates the entropy of what is loosely bound.", "°C": [200, 300, 400], "forward": {"rev-vdW-DF2_zero_point_change_to_the_top_eV": -0.17, "rev-vdW-DF2_prefactor_over_the_top_at_300_°C_per_s": "8.4e+11", "log10_rate_constant_per_s": {"rev-vdW-DF2": [3.6, 5.0, 6.1], "r²SCAN+rVV10": [2.6, 4.2, 5.4], "optB88-vdW": [3.1, 4.7, 5.8], "RPBE": [1.1, 3.0, 4.4], "range": [2.5, 2.0, 1.7], "range_without_RPBE": [1.0, 0.8, 0.7]}}, "backward": {"rev-vdW-DF2_zero_point_change_to_the_top_eV": -0.03, "rev-vdW-DF2_prefactor_over_the_top_at_300_°C_per_s": "1.5e+13", "log10_rate_constant_per_s": {"rev-vdW-DF2": [2.0, 4.0, 5.4], "r²SCAN+rVV10": [1.2, 3.4, 4.9], "optB88-vdW": [1.7, 3.7, 5.2], "RPBE": [3.3, 5.1, 6.4], "range": [2.1, 1.7, 1.5], "range_without_RPBE": [0.8, 0.6, 0.5]}}}, "in_rev-vdW-DF2": {"apart": {"Zr(C2H5)Cp2Cl*": "Cl to 1 Al", "Zr(C2H4)Cp2Cl*": "C to 1 Al; Cl to 1 Al", "H*": "H to 2 Al"}, "along_the_path": {"before": {"eV_against_the_top_on_the_structures_mesh": -0.78, "parting_C5–H7_Å": 1.11, "bonded": "C to 1 Al; Cl to 1 Al"}, "top": {"eV_against_the_top_on_the_structures_mesh": 0.0, "parting_C5–H7_Å": 1.65, "bonded": "C to 1 Al; H to 1 Al; Cl to 1 Al"}, "after": {"eV_against_the_top_on_the_structures_mesh": -1.03, "parting_C5–H7_Å": 4.15, "bonded": "C to 1 Al; H to 2 Al; Cl to 1 Al"}}, "at_the_top": {"bonds_to_the_slab_Å": {"C2–Al(s)": [2.11], "H7–Al(s)": [1.74], "Cl29–Al(s)": [2.45]}, "own_bonds_Å": {"Zr1–C2": 2.41, "Zr1–C5": 2.7, "C2–C5": 1.45, "Zr1–C9": 2.51, "Zr1–C11": 2.47, "C9–C11": 1.42, "Zr1–C13": 2.48, "C11–C13": 1.43, "Zr1–C15": 2.55, "C13–C15": 1.42, "Zr1–C17": 2.56, "C9–C17": 1.42, "C15–C17": 1.41, "Zr1–C19": 2.55, "Zr1–C21": 2.56, "C19–C21": 1.41, "Zr1–C23": 2.51, "C21–C23": 1.42, "Zr1–C25": 2.47, "C23–C25": 1.42, "Zr1–C27": 2.48, "C19–C27": 1.42, "C25–C27": 1.43, "Zr1–Cl29": 2.62}, "bader_charge_e": -1.02, "bader_charges_e": {"Zr1": 1.85, "C2": -0.62, "C5": -0.16, "C9": -0.16, "C11": -0.15, "C13": -0.17, "C15": -0.12, "C17": -0.14, "C19": -0.12, "C21": -0.14, "C23": -0.16, "C25": -0.15, "C27": -0.17, "Cl29": -0.79}, "work_function_eV": {"clean": 4.21, "with_it": 3.52}, "largest_move_of_a_slab_atom_Å": 0.13, "wavenumbers_cm-1": "865i 23 29 36 41 51 52 74 111 138 158 163 190 209 235 241 265 277 283 303 332 334 414 426 547 593 600 602 603 726 744 764 768 775 782 807 814 817 828 829 830 832 857 871 883 903 904 943 999 1003 1004 1005 1045 1054 1056 1057 1094 1117 1118 1194 1247 1248 1251 1350 1355 1359 1360 1363 1420 1422 1423 1427 1428 2899 2994 3084 3112 3112 3135 3136 3142 3143 3147 3149 3161 3170 3181", "structure_Å": "Zr1 0.00 0.00 4.24; C2 -0.97 0.61 2.12; H3 0.02 1.09 2.12; H4 -0.95 -0.49 2.12; C5 -2.00 1.25 2.92; H6 -2.83 0.67 3.32; H7 -3.04 1.88 1.81; H8 -1.86 2.25 3.31; C9 0.05 2.22 5.42; H10 -0.88 2.69 5.72; C11 0.81 1.29 6.18; H12 0.58 0.96 7.19; C13 1.97 0.93 5.43; H14 2.76 0.26 5.74; C15 1.93 1.67 4.21; H16 2.66 1.61 3.41; C17 0.75 2.45 4.20; H18 0.43 3.11 3.39; C19 -0.62 -2.48 4.19; H20 -0.22 -3.09 3.39; C21 -1.84 -1.78 4.17; H22 -2.56 -1.79 3.35; C23 -1.97 -1.05 5.38; H24 -2.82 -0.44 5.68; C25 -0.81 -1.32 6.17; H26 -0.63 -0.96 7.17; C27 0.04 -2.18 5.42; H28 1.00 -2.59 5.74; Cl29 1.70 -1.03 2.53; Al(s) -1.03 0.65 0.01; Al(s) -3.43 2.11 0.12; Al(s) 1.53 -0.92 0.09"}}, "notes": ["Whatever has over nine atoms other than H is in a wider cell than the rest. Each energy is taken against its own cell's clean slab."], "run_times": ["a search for a fragment's poses with the learned potential PET-MAD (169 atoms): 1,705 s on 16 vCPUs (Intel Xeon).", "a search for a step's saddles with the learned potential PET-MAD (169 atoms): 3,049 s on 16 vCPUs (Intel Xeon).", "rev-vdW-DF2 search for a saddle and its ends in our DFT code, with the learned potential PET-MAD choosing the steps, 2 runs (169 atoms): 1,273 to 4,015 s each on 16 vCPUs (AMD EPYC, Intel Xeon).", "rev-vdW-DF2 relaxation of a slab in our DFT code (140 atoms): 65 s on 16 vCPUs (AMD EPYC).", "rev-vdW-DF2 single point on a slab in our DFT code, with a search for lower electronic states, 3 runs (140 to 169 atoms): 97 to 1,989 s each on 16 vCPUs (Intel Xeon).", "r²SCAN+rVV10 single point on a slab in our DFT code, with a search for lower electronic states, 2 runs (140 to 169 atoms): 175 to 192 s each on 16 vCPUs (AMD EPYC).", "optB88-vdW single point on a slab in our DFT code, with a search for lower electronic states, 2 runs (140 to 169 atoms): 56 to 83 s each on 16 vCPUs (AMD EPYC).", "RPBE single point on a slab in our DFT code, with a search for lower electronic states, 2 runs (140 to 169 atoms): 41 to 59 s each on 16 vCPUs (AMD EPYC).", "searches for saddles and their ends with a learned potential, and not DFT (169 atoms): 26 s on one shared H100.", "rev-vdW-DF2 force constants of an adsorbate by finite differences in our DFT code, 5 runs (169 atoms): 1,447 to 3,114 s each on 16 vCPUs (AMD EPYC, Intel Xeon)."]}